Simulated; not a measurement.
{"material": "amorphous As₅₀Sn₁₅Te₃₅", "nominal_atomic_percent": {"As": 50.0, "Sn": 15.0, "Te": 35.0}, "how_its_cells_were_made": "A learned potential (a NEP) cooled 6 melts of about 100 atoms (starting temperature 1200 K) at 0.7 K/ps, under 0.3 GPa, and another, PET-MAD, annealed them. VASP, in r²SCAN+rVV10 without spin, then relaxed each glass's atoms and volume at 0 K. The melts were cooled under a load, which was chosen to bring six trial glasses near their measured densities. So fast a quench leaves more disorder than a real glass has, and the composition may really crystallise or unmix.", "cell": "Number 1 of 6. One cell's values scatter about the glass's.", "atoms_in_the_cell": {"As": 50, "Sn": 15, "Te": 35}, "structure": {"method": "A learned potential's quench, last relaxed in r²SCAN+rVV10 by our DFT code.", "cubic_cell_side_angstrom": 14.512, "positions_angstrom": {"As": [[6.13, 11.02, 9.9], [1.74, 0.57, 2.48], [5.21, 9.1, 0.02], [10.07, 5.59, 2.27], [7.82, 5.27, 9.24], [12.78, 14.15, 6.74], [9.46, 9.46, 2.89], [8.55, 6.61, 0.58], [7.01, 4.02, 0.57], [0.41, 14.4, 4.43], [1.45, 9.86, 7.95], [11.83, 9.03, 3.35], [2.31, 1.84, 6.7], [11.96, 5.17, 9.06], [3.79, 6.85, 2.92], [4.77, 6.61, 0.01], [6.61, 7.34, 8.63], [6.75, 0.72, 8.81], [13.29, 2.01, 7.25], [1.68, 6.5, 1.69], [0.25, 11.14, 4.58], [5.77, 7.96, 10.92], [2.09, 13.9, 6.21], [12.57, 11.42, 3.35], [4.51, 9.17, 2.44], [2.86, 9.54, 13.78], [8.08, 13.93, 10.48], [7.38, 3.84, 7.22], [14.02, 11.13, 6.94], [0.27, 2.19, 5.28], [0.32, 13.27, 7.82], [9.49, 11.91, 2.57], [4.64, 6.19, 7.62], [9.98, 2.21, 0.79], [2.75, 2.75, 3.13], [8.57, 3.58, 2.44], [8.61, 3.12, 13.41], [6.27, 12.74, 11.66], [2.47, 10.33, 1.6], [4.58, 12.17, 8.36], [0.05, 8.7, 4.33], [4.36, 14.51, 9.04], [5.9, 5.16, 5.71], [0.68, 8.7, 1.95], [10.72, 12.52, 4.64], [4.29, 14.21, 11.47], [2.4, 7.04, 13.85], [8.38, 11.85, 9.14], [12.37, 6.18, 11.33], [0.76, 1.65, 8.71]], "Sn": [[13.95, 1.04, 0.44], [11.89, 12.13, 13.69], [10.24, 6.89, 5.66], [5.57, 1.7, 0.53], [6.95, 9.88, 5.65], [8.49, 1.26, 4.37], [1.74, 12.8, 13.02], [3.4, 4.61, 11.39], [9.54, 1.65, 8.36], [6.98, 11.99, 14.38], [13.29, 0.52, 10.89], [11.85, 10.38, 9.56], [2.42, 7.72, 5.01], [3.88, 13.46, 3.29], [0.54, 7.32, 8.83]], "Te": [[11.23, 13.7, 8.82], [9.82, 9.82, 5.96], [5.68, 1.84, 12.04], [7.0, 11.91, 3.44], [3.2, 7.53, 10.59], [7.21, 13.86, 6.61], [10.81, 3.27, 10.43], [2.52, 11.4, 9.81], [9.88, 6.85, 8.67], [5.14, 1.63, 3.61], [8.08, 0.22, 0.96], [12.61, 8.74, 0.75], [13.63, 8.51, 11.22], [9.47, 10.61, 11.25], [6.07, 5.75, 12.4], [3.66, 9.76, 6.47], [12.87, 8.02, 7.12], [14.17, 4.43, 12.11], [9.75, 3.51, 5.99], [11.47, 0.5, 13.14], [4.41, 13.36, 0.37], [11.24, 0.44, 3.64], [14.37, 12.65, 0.77], [13.28, 5.59, 5.05], [3.09, 3.34, 0.6], [13.7, 12.08, 11.36], [12.02, 4.64, 0.73], [1.42, 5.35, 6.14], [9.7, 5.51, 13.0], [4.73, 3.91, 8.88], [1.28, 1.13, 12.64], [7.33, 7.04, 4.53], [0.79, 4.19, 9.54], [13.36, 3.57, 3.0], [9.74, 8.97, 0.15]]}}, "density": {"method": "The volume that VASP's r²SCAN+rVV10 gave after the learned potential's quench.", "known_error": "It was about 4% under the measured density in 32 chalcogenide glasses and films.", "g_per_cm3": 5.43}, "thermal_conductivity": {"method": "Calculated by the harmonic theory of Allen and Feldman, in r²SCAN+rVV10 without spin, by our plane-wave PAW DFT code. That relaxed the cell's atoms again at its volume, to 0.003 eV/Å, and found its force constants by perturbation theory, at 300 eV and Γ. They were interpolated to 4×4×4 wavevectors. The long-ranged forces of the Born charges are left out in this cell, where the filled and empty levels at that k-point, which may be a defect's, lie within 0.5 eV, and the levels there are smeared by 0.05 eV. A mode's diffusivity sums its couplings to the others by the heat flux, and we gave that sum's delta function a Gaussian's standard deviation of 0.35 meV, which is four spacings of the lower half of the modes. The modes have Bose–Einstein statistics, and the structure is frozen at every temperature. Anharmonicity, the long free paths of sound waves, any electrons' heat and a film's interfaces are left out.", "known_error": "It usually reads low, and it failed its check on changes. For about 35 chalcogenide glasses and films at room temperature, it gave a median of about 0.75 of the measured value, and 0.6 to 1.15 for eight in ten. Most bulk selenides read about 0.7, as did Ge₂Sb₂Te₅, the best-measured film, while one laboratory's films and two Te-rich glasses mostly read high. It followed the changes among bulk Ge–Ga–Se glasses, but among like tellurides it did worse than assuming none. Other temperatures are unchecked, and many such glasses soften or crystallise below 600 K.", "cautions": ["Some of these results are doubtful; see the notes after them."], "at_300_k_w_per_m_k": 0.144, "along_x_y_and_z_at_300_k_w_per_m_k": [0.151, 0.139, 0.142], "by_temperature_w_per_m_k": {"100 K": 0.135, "150 K": 0.141, "200 K": 0.143, "250 K": 0.144, "300 K": 0.144, "400 K": 0.145, "500 K": 0.145, "600 K": 0.145}, "notes_on_the_results": {"cautions": ["In this cell, some interpolated modes away from Γ are imaginary, and are left out."]}}, "run_times": ["r²SCAN+rVV10 relaxation, perturbation theory and Allen–Feldman sums in our DFT code (100 atoms): 1,014 s on 16 vCPUs (AMD EPYC)."]}